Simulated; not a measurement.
{"formula": "Ge2O3(SO4)", "space_group": "Pmn2_1", "property": "electronic permittivity and Born charges", "method": {"name": "HSE06 perturbation theory, with the ions held, on the structure from r²SCAN+rVV10", "program": "dft", "known_error": "In our tests of HSE06 on 19 crystals without moments, the electronic permittivity was typically 2% from the measured one, and at worst 35% too low."}, "notes": ["The indices and the reflectance, at normal incidence, hold well below the gap and above the vibrations, and the polarisability is by Clausius and Mossotti's relation. A single permittivity is a mean over directions, and the single index and the reflectance follow from the mean electronic permittivity. The principal indices are listed lowest first, and the birefringence is their spread.", "Tensors have x along a and y in the plane of a and b, and a Born tensor is that of the atom at its site's listed position, with a row for each direction of the field. An element's sites are numbered in the structure's order.", "The structure's stability wasn't tested in HSE06.", "The remaining notes are on the crystal's structure and ground state.", "The gap in r²SCAN+rVV10 is typically 20 to 30% too narrow, by our tests."], "caution": "The crystal's structure or ground state is in some doubt; see the notes after the results.", "structure": {"cell": {"a": 9.818, "b": 5.628, "c": 5.082}, "sites": [["Ge", "4b", 0.1564, 0.0608, 0], ["S", "2a", 0, 0.3915, 0.3102], ["O", "2a", 0, 0.193, 0.4874], ["O", "2a", 0, 0.6265, 0.4088], ["O", "2a", 0, 0.9258, 0.9419], ["O", "4b", 0.1246, 0.36, 0.1179], ["O", "4b", 0.2436, 0.8901, 0.2272]], "relaxed_in": "r²SCAN+rVV10", "starting_structure": "a calculated one from the Open Quantum Materials Database"}, "values": {"electronic_permittivity": 2.5, "refractive_index": 1.58, "principal_refractive_indices": [1.542, 1.59, 1.608], "birefringence": 0.066, "reflectance_below_the_gap": 0.051, "electronic_polarisability_Å3_per_formula_unit": 11.2, "electronic_permittivity_tensor": [[2.59, 0, 0], [0, 2.38, 0], [0, 0, 2.53]], "born_charges_e": [{"site": "Ge", "mean": 3.41, "tensor": [[3.91, -0.45, -0.17], [-0.29, 2.57, 0.06], [-0.16, -0.27, 3.74]]}, {"site": "S", "mean": 3.29, "tensor": [[3.35, 0, 0], [0, 3.29, 0.69], [0, -0.11, 3.22]]}, {"site": "O1", "mean": -1.14, "tensor": [[-0.87, 0, 0], [0, -1.18, 0.23], [0, 0.47, -1.37]]}, {"site": "O2", "mean": -1.05, "tensor": [[-0.75, 0, 0], [0, -1.57, -0.35], [0, -0.27, -0.84]]}, {"site": "O3", "mean": -1.58, "tensor": [[-2.61, 0, 0], [0, -1.05, -0.03], [0, -0.05, -1.09]]}, {"site": "O4", "mean": -1.48, "tensor": [[-1.7, 0.45, 0.72], [0.42, -1.34, -0.51], [0.61, -0.34, -1.39]]}, {"site": "O5", "mean": -1.69, "tensor": [[-1.78, 0.36, -0.89], [0.24, -0.98, 0.28], [-0.85, 0.26, -2.31]]}]}, "ground_state": {"method": "r²SCAN+rVV10", "program": "dft", "energy_above_hull_meV_per_atom": 106, "magnetic_order": "none"}, "notes_on_the_results": {"notes": ["Light that passes straight through the layers has indices of 1.590 and 1.608, which differ by 0.018.", "The remaining notes are on the crystal's structure and ground state.", "The crystal's relaxation moved far from the starting structure."]}, "run_times": {"this_property": ["HSE06 single point (20 atoms, 8 k-points): 11 s on 16 vCPUs (AMD EPYC).", "HSE06 DFPT permittivity and Born charges with their ground state (20 atoms, 8 k-points, further k-points of its own for the field's response): 63 s on 16 vCPUs (AMD EPYC).", "Together these used 20 vCPU-minutes."]}}